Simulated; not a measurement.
{"formula": "BaSrF4", "space_group": "I4_1/amd", "property": "band gap", "method": {"name": "HSE06, without phonons or spin–orbit coupling, but for the values that name the coupling", "program": "dft"}, "notes": ["Coordinates of k are in the reciprocal axes of the conventional cell."], "structure": {"origin_choice": 2, "cell": {"a": 6.012, "c": 11.922}, "sites": [["Ba", "4a", 0, 0.75, 0.125], ["Sr", "4b", 0, 0.25, 0.375], ["F", "16f", 0.2665, 0, 0]], "relaxed_in": "r²SCAN", "starting_structure": "a calculated one from the Alexandria database"}, "values": {"band_gap_eV": 8.76, "gap_type": "indirect", "valence_top_at": "zone-boundary point k = (0.5, 0, 0.5)", "conduction_bottom_at": "Γ", "least_direct_gap_eV": 8.92, "least_direct_gap_at": "Γ", "band_gap_with_spin_orbit_eV": 8.75}, "ground_state": {"method": "r²SCAN", "program": "dft", "energy_above_hull_meV_per_atom": 14, "band_gap_eV": 7.39, "magnetic_order": "none"}, "notes_on_the_results": {"notes": ["The gap with spin–orbit coupling is HSE06's, less the 0.01 eV that the coupling takes from the gap in r²SCAN on this structure."], "on_the_method": {"known_error": "In our tests on 19 halides to which it gave over 6 eV, HSE06 was 2 eV narrower than the measured gap on average."}}, "run_times": {"this_property": ["HSE06 single point with band energies (12 atoms, 3×3×3 k-mesh, bands at 4 k-points): 11 s on 16 vCPUs (AMD EPYC).", "r²SCAN+SOC single point with band energies (12 atoms, 75 k-points, with a search for the band edges over many further k-points): 12 s on 16 vCPUs (AMD EPYC).", "Together these used 6.1 vCPU-minutes.", "Of these, the runs added for a study of the band edges with spin–orbit coupling (methods run: r²SCAN+SOC) used 3.2 vCPU-minutes.", "A calculation may also rest on runs that weren't added for it."]}}